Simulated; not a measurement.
{"formula": "HfZrTiNiPd3As4", "space_group": "Pm", "property": "plasma frequency and Fermi velocity", "method": {"name": "r²SCAN", "program": "The DFT code and BoltzTraP2 26.3.1", "known_error": "In our tests on 28 metals, its plasma frequencies missed the measured ones by 13% in the median and were mostly too high, most of all in the magnets Fe and FeSn, at 1.7 and 2.6 times the measured."}, "notes": ["BoltzTraP2 interpolated the bands from 6254 irreducible k-points. The sums over the Fermi surface are at 300 K, without spin–orbit coupling. The plasma frequency is Drude's, unscreened. All electrons are taken to have one mean free path λ, which isn't calculated. Correlations that make electrons heavier are left out."], "caution": "Some of these results are doubtful; see the notes after them.", "structure": {"cell": {"a": 6.458, "b": 3.849, "c": 7.562, "beta": 90.14}, "sites": [["Hf", "1a", 0, 0, 0], ["Zr", "1b", 0.083, 0.5, 0.383], ["Ti", "1a", 0.5034, 0, 0.8778], ["Ni", "1b", 0.1696, 0.5, 0.7519], ["Pd", "1a", 0.3924, 0, 0.2658], ["Pd", "1a", 0.9106, 0, 0.6349], ["Pd", "1b", 0.6878, 0.5, 0.1311], ["As", "1a", 0.3111, 0, 0.5916], ["As", "1a", 0.7892, 0, 0.3213], ["As", "1b", 0.2908, 0.5, 0.0493], ["As", "1b", 0.7685, 0.5, 0.8064]], "relaxed_in": "r²SCAN", "starting_structure": "a calculated one from the Open Quantum Materials Database"}, "values": {"plasma_frequency_eV": 0.83, "rms_fermi_velocity_1e5_m_per_s": 2.21, "resistivity_times_mean_free_path_1e-16_ohm_m2": 168, "lowest_plasma_frequency_eV": 0.59, "highest_plasma_frequency_eV": 1.0, "resistivity_times_mean_free_path_along_best_axis_1e-16_ohm_m2": 109, "resistivity_times_mean_free_path_along_worst_axis_1e-16_ohm_m2": 313}, "ground_state": {"method": "r²SCAN", "program": "dft", "energy_above_hull_meV_per_atom": 17, "magnetic_order": "none"}, "notes_on_the_results": {"notes": ["The plasma frequency is 1.00 eV along b, 0.85 at 22° from [101] and 0.59 at 13° from [10−1], with a root mean square of 0.83. On their own k-mesh, these sums have 0.092 states per eV and atom at the Fermi level.", "The resistivity times λ is 109 × 10⁻¹⁶ Ω m² along b, 185 at 22° from the normal to the bc plane and 313 at 18° from [10−1], with a harmonic mean of 168.", "In this method it has few carriers, whose number rests on a slight overlap of the bands, so these figures are only rough."]}, "run_times": {"this_property": ["r²SCAN single point with band energies, 14 runs (11 atoms, 240 k-points): from 22 s (bands at 110 k-points) to 2.8 min (bands at 1,089 k-points) on 16 vCPUs, summing to 16 min.", "BoltzTraP2, band interpolation and Boltzmann transport, 4 runs (11 atoms, 4 bands): from 2 s (110 irreducible k-points) to 18 s (2,178 irreducible k-points) on 4 vCPUs (Intel Xeon), summing to 26 s.", "BoltzTraP2, band interpolation and Boltzmann transport (11 atoms, 4 bands, 6,254 irreducible k-points): 98 s on 32 vCPUs (Intel Xeon).", "Together these used 5.1 vCPU-hours."]}}